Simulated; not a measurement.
{"formula": "Na2B8O13", "space_group": "P2_1/c", "property": "formation and cohesive energy", "units": {"formation energy": "eV per atom", "cohesive energy": "eV per atom"}, "notes": ["These energies are for 0 K, without zero-point motion, and without spin–orbit coupling unless their method names it.", "The starting structure is a measured one from the Crystallography Open Database, with 92 atoms in the primitive cell.", "A method without structure_from relaxed the crystal itself. Its time sums all of its runs on this crystal, with any search of magnetic orders. A method with structure_from starts from that ground state, whose runs its time leaves out, and so does one with relaxed_again_from, which then relaxes the crystal by its own method. Runs on elements and free atoms, which many crystals share, are mostly left out too. Machines differ, so like runs' times can differ severalfold. K-points are counted before symmetry."], "calculated": {"learned potentials": [{"method": "MACE-MPA-0 (a learned potential that was trained on PBE), at its own relaxed structure and not DFT's", "program": "UPET 0.3.1; MACE 0.3.16; ASE 3.30", "values": {"formation energy": -2.368}, "vCPU_hours": 3.7, "longest_run": "The learned potentials MACE-MPA-0, PET-MAD, PET-OMat and PET-OMATPES, relaxation in each (92 atoms): 7.0 min on 4 vCPUs (AMD EPYC)", "time_is_shared_with": ["PET-MAD", "PET-OMATPES", "PET-OMat"]}, {"method": "PET-MAD (a learned potential that was trained on r²SCAN), at its own relaxed structure and not DFT's", "program": "UPET 0.3.1; MACE 0.3.16; ASE 3.30", "values": {"formation energy": -2.582}, "vCPU_hours": 3.7, "longest_run": "The learned potentials MACE-MPA-0, PET-MAD, PET-OMat and PET-OMATPES, relaxation in each (92 atoms): 7.0 min on 4 vCPUs (AMD EPYC)", "time_is_shared_with": ["PET-OMATPES", "PET-OMat", "MACE-MPA-0"]}, {"method": "PET-OMat (a learned potential that was trained on PBE), at its own relaxed structure and not DFT's", "program": "UPET 0.3.1; MACE 0.3.16; ASE 3.30", "values": {"formation energy": -2.407}, "vCPU_hours": 3.7, "longest_run": "The learned potentials MACE-MPA-0, PET-MAD, PET-OMat and PET-OMATPES, relaxation in each (92 atoms): 7.0 min on 4 vCPUs (AMD EPYC)", "time_is_shared_with": ["PET-MAD", "PET-OMATPES", "MACE-MPA-0"]}, {"method": "PET-OMATPES (a learned potential that was trained on r²SCAN), at its own relaxed structure and not DFT's", "program": "UPET 0.3.1; MACE 0.3.16; ASE 3.30", "values": {"formation energy": -2.551}, "vCPU_hours": 3.7, "longest_run": "The learned potentials MACE-MPA-0, PET-MAD, PET-OMat and PET-OMATPES, relaxation in each (92 atoms): 7.0 min on 4 vCPUs (AMD EPYC)", "time_is_shared_with": ["PET-MAD", "PET-OMat", "MACE-MPA-0"]}], "the local density approximation": [{"method": "LDA", "program": "our DFT code", "notes": ["Its PAW files were made for PBE, and in tests two programs' LDA formation energies typically differed by 0.01 eV per atom, and by 0.02 in oxides."], "values": {"formation energy": -2.676}, "vCPU_hours": 0.87, "longest_run": "Our DFT code, LDA single point (92 atoms, 12 k-points, spin-polarised): 51 s on 16 vCPUs (Intel Xeon)"}], "GGAs": [{"method": "BLYP", "program": "our DFT code", "values": {"formation energy": -2.525}, "vCPU_hours": 0.98, "longest_run": "Our DFT code, BLYP relaxation (92 atoms, 12 k-points, 10 steps): 68 s on 16 vCPUs (Intel Xeon)"}, {"method": "PBE", "program": "VASP 6.6.1", "values": {"formation energy": -2.401}}, {"method": "PBE", "program": "our DFT code", "values": {"formation energy": -2.402}, "vCPU_hours": 0.99, "longest_run": "Our DFT code, PBE single point (92 atoms, 36 k-points): 64 s on 16 vCPUs (Intel Xeon)"}, {"method": "PBEsol", "program": "our DFT code", "values": {"formation energy": -2.452}, "vCPU_hours": 0.79, "longest_run": "Our DFT code, PBEsol single point with band energies (92 atoms, 12 k-points, bands at 34 k-points): 60 s on 16 vCPUs (Intel Xeon)"}, {"method": "PBEsol", "program": "VASP 6.6.1", "values": {"formation energy": -2.453}}, {"method": "revPBE", "program": "our DFT code", "caution": "Some of these results are doubtful; see the notes after them.", "values": {"formation energy": -2.295}, "vCPU_hours": 0.96, "longest_run": "Our DFT code, revPBE relaxation (92 atoms, 12 k-points, 10 steps): 68 s on 16 vCPUs (Intel Xeon)", "notes_on_the_results": {"notes": ["Its relaxation moved far from the starting structure, so its bonding may differ from the real crystal's."]}}, {"method": "RPBE", "program": "our DFT code", "caution": "Some of these results are doubtful; see the notes after them.", "values": {"formation energy": -2.291}, "vCPU_hours": 0.87, "longest_run": "Our DFT code, RPBE single point with band energies (92 atoms, 12 k-points, bands at 34 k-points): 53 s on 16 vCPUs (Intel Xeon)", "notes_on_the_results": {"notes": ["Its relaxation moved far from the starting structure, so its bonding may differ from the real crystal's."]}}], "GGAs with dispersion forces": [{"method": "BEEF-vdW", "program": "VASP 6.6.1", "values": {"formation energy": -2.396}}, {"method": "optB86b-vdW", "program": "VASP 6.6.1", "values": {"formation energy": -2.506}}, {"method": "optB88-vdW", "program": "VASP 6.6.1", "values": {"formation energy": -2.582}}, {"method": "PBE+D3", "program": "our DFT code", "values": {"formation energy": -2.418}, "vCPU_hours": 0.71, "longest_run": "Our DFT code, PBE+D3 single point (92 atoms, 12 k-points, spin-polarised): 34 s on 16 vCPUs (AMD EPYC)"}, {"method": "rev-vdW-DF2", "program": "VASP 6.6.1", "values": {"formation energy": -2.502}}, {"method": "revPBE+D3", "program": "our DFT code", "values": {"formation energy": -2.321}, "vCPU_hours": 0.83, "longest_run": "Our DFT code, revPBE+D3 single point (92 atoms, 12 k-points, spin-polarised): 54 s on 16 vCPUs (Intel Xeon)"}, {"method": "rVV10", "program": "VASP 6.6.1", "values": {"formation energy": -2.505}}, {"method": "vdW-DF-cx", "program": "VASP 6.6.1", "values": {"formation energy": -2.456}}, {"method": "vdW-DF2", "program": "VASP 6.6.1", "values": {"formation energy": -2.608}}, {"method": "vdW-DF3-opt2", "program": "VASP 6.6.1", "values": {"formation energy": -2.526}}, {"method": "BEEF-vdW, with its ensemble's spread", "program": "VASP 6.6.1", "relaxed_again_from": "r²SCAN", "uncertainty_of_the_calculation": {"formation energy": 0.22}, "values": {"formation energy": -2.396}}], "meta-GGAs": [{"method": "LAK", "program": "VASP 6.6.1", "values": {"formation energy": -2.544}}, {"method": "MS2", "program": "VASP 6.6.1", "values": {"formation energy": -2.443}}, {"method": "revTPSS", "program": "VASP 6.6.1", "notes": ["In our tests this functional took one or more elements, which it isn't run on, to energies that seem too low by over 0.1 eV per atom. A compound could do the same."], "values": {"formation energy": -2.389}}, {"method": "r²SCAN", "program": "our DFT code", "values": {"formation energy": -2.567, "cohesive energy": 6.42}, "vCPU_hours": 1.0, "longest_run": "Our DFT code, r²SCAN relaxation (92 atoms, 12 k-points, 7 steps): 67 s on 16 vCPUs (Intel Xeon)"}, {"method": "r²SCAN", "program": "VASP 6.6.1", "values": {"formation energy": -2.563, "cohesive energy": 6.39}}, {"method": "r²SCAN+D3", "program": "our DFT code", "values": {"formation energy": -2.579}, "vCPU_hours": 0.88, "longest_run": "Our DFT code, r²SCAN+D3 single point with band energies (92 atoms, 12 k-points, bands at 42 k-points): 50 s on 16 vCPUs (Intel Xeon)"}, {"method": "r²SCAN+D4", "program": "our DFT code", "values": {"formation energy": -2.581}, "vCPU_hours": 1.0, "longest_run": "Our DFT code, r²SCAN+D4 single point (92 atoms, 48 k-points): 63 s on 16 vCPUs (Intel Xeon)"}, {"method": "r²SCAN+rVV10", "program": "our DFT code", "values": {"formation energy": -2.592, "cohesive energy": 6.49}, "vCPU_hours": 0.72, "longest_run": "Our DFT code, r²SCAN+rVV10 relaxation (92 atoms, 12 k-points, 8 steps): 36 s on 16 vCPUs (Intel Xeon)"}, {"method": "SCAN", "program": "VASP 6.6.1", "values": {"formation energy": -2.595}}], "hybrid functionals": [{"method": "B3LYP", "program": "our DFT code", "values": {"formation energy": -2.634}, "vCPU_hours": 3.9, "longest_run": "Our DFT code, B3LYP relaxation (92 atoms, 6 k-points, 9 steps): 4.3 min on 32 vCPUs (Intel Xeon)"}, {"method": "HSE06", "program": "our DFT code", "values": {"formation energy": -2.502}, "vCPU_hours": 2.8, "longest_run": "Our DFT code, HSE06 relaxation (92 atoms, 6 k-points, 9 steps): 2.6 min on 32 vCPUs (Intel Xeon)"}, {"method": "HSE06", "program": "VASP 6.6.1", "values": {"formation energy": -2.505}}, {"method": "HSE06+D3", "program": "our DFT code", "values": {"formation energy": -2.516}, "vCPU_hours": 3.0, "longest_run": "Our DFT code, HSE06+D3 relaxation (92 atoms, 6 k-points, 8 steps): 3.1 min on 32 vCPUs (Intel Xeon)"}, {"method": "HSEsol", "program": "our DFT code", "values": {"formation energy": -2.554}, "vCPU_hours": 11, "longest_run": "Our DFT code, HSEsol relaxation (92 atoms, 6 k-points, 9 steps): 14 min on 32 vCPUs (AMD EPYC)"}, {"method": "PBE0", "program": "our DFT code", "values": {"formation energy": -2.502}, "vCPU_hours": 3.1, "longest_run": "Our DFT code, PBE0 relaxation (92 atoms, 6 k-points, 9 steps): 2.8 min on 32 vCPUs (Intel Xeon)"}, {"method": "r²SCAN0", "program": "our DFT code", "values": {"formation energy": -2.617}, "vCPU_hours": 3.0, "longest_run": "Our DFT code, r²SCAN0 relaxation (92 atoms, 6 k-points, 8 steps): 2.7 min on 32 vCPUs (Intel Xeon)"}, {"method": "r²SCANh", "program": "our DFT code", "values": {"formation energy": -2.588}, "vCPU_hours": 2.1, "longest_run": "Our DFT code, r²SCANh relaxation (92 atoms, 6 k-points, 6 steps): 68 s on 32 vCPUs (AMD EPYC)"}]}, "without_a_value": [{"methods": ["AM05 in VASP"], "why": "It ran, and gave no value of this that we count. Its report says: Elemental O couldn't be calculated in AM05, so there is no formation energy."}, {"methods": ["r²SCAN-L in VASP"], "why": "Our set-up doesn't run it."}, {"methods": ["OFR2 in VASP"], "why": "Our set-up doesn't run it."}, {"methods": ["r²SCAN in ABINIT"], "why": "It gave no result. Our own script stopped ABINIT's run of band energies, because its log had been silent for 30 minutes. But ABINIT logs only the first k-point of such a run, so it was probably still working. That is listed as an error, though the stop was ours."}, {"methods": ["AFQMC on cohesion, on r²SCAN in our DFT code"], "why": "Our set-up doesn't run it: Its cell has over 96 electrons to be walked, which is too many for the memory that a run is given here, in the larger basis that a cohesive energy needs."}, {"methods": ["diffusion Monte Carlo on cohesion, on r²SCAN in our DFT code"], "why": "Our set-up doesn't run it: The orbitals of this crystal for diffusion Monte Carlo could need more than the 108 GiB of memory that it is given here."}, {"methods": ["the RPA on formation and cohesion, on r²SCAN in our DFT code"], "why": "Our set-up doesn't run it: For the cell of this crystal, with 92 atoms in 961 Å³, one of the RPA's runs could outlast the 20 hours on 32 vCPUs that a run is given here. The time also goes by a cell's electrons and its symmetry."}]}